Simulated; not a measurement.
{"formula": "SrF2", "space_group": "Pnma", "property": "effective masses", "method": {"name": "r²SCAN without spin–orbit coupling or phonons, as the bare bands' conductivity masses, averaged over each edge's carriers at 300 K", "program": "The DFT code and BoltzTraP2 26.3.1", "known_error": "We have no test on bands as narrow as its holes', whose masses depend strongly on the functional, and whose real carriers often hop as small polarons, while in our tests the electrons' masses of 12 semiconductors were 8% off HSE06's."}, "notes": ["A carrier's mass is the harmonic mean over directions.", "The distance to the next band is the least at one k-point, among the states within 0.1 eV of the edge.", "The remaining notes are on the crystal's structure and ground state.", "A crystal with this formula and space group has been made, but this one began from another, predicted structure, and needn't have the same arrangement of atoms.", "The gap of a halide in r²SCAN is typically 25 to 35% too narrow, by our tests."], "values": {"electron_mass_mₑ": 0.5, "electron_masses_by_direction_mₑ": {"along a": 0.48, "along b": 0.5, "along c": 0.53}, "electron_density_of_states_mass_mₑ": 0.5, "effective_density_of_conduction_states_at_300_K_per_cm3": 8.8e+18, "conduction_bottom_at": "Γ", "distance_to_the_next_conduction_band_eV": 0.69, "hole_mass_mₑ": 5.0, "hole_masses_by_direction_mₑ": {"along b": 4.2, "along c": 4.6, "along a": 6.8}, "hole_density_of_states_mass_mₑ": 6.5, "effective_density_of_valence_states_at_300_K_per_cm3": 4.1e+20, "valence_top_at": "Γ", "distance_to_the_next_valence_band_eV": 0.0}, "structure": {"cell": {"a": 6.282, "b": 3.779, "c": 7.42}, "sites": [["Sr", "4c", 0.2482, 0.25, 0.1144], ["F", "4c", 0.357, 0.25, 0.4286], ["F", "4c", 0.474, 0.25, 0.832]], "relaxed_in": "r²SCAN", "starting_structure": "a calculated one from the Materials Project"}, "ground_state": {"method": "r²SCAN", "program": "dft", "energy_above_hull_meV_per_atom": 27, "magnetic_order": "none"}, "notes_on_the_results": {"notes": ["The remaining notes are on the crystal's structure and ground state.", "The crystal lies 27 meV per atom above another structure of this formula, a measured one (COD 9009043) in space group Fm-3m."]}, "run_times": {"this_property": ["r²SCAN single point with band energies, 2 runs (12 atoms, 48 k-points): 12 s (bands at 6 k-points) and 36 s (bands at 69 k-points) on 4 vCPUs (Intel Xeon).", "r²SCAN single point with band energies, 4 runs (12 atoms, 48 k-points): from 6 s (bands at 273 k-points) to 10 s (bands at 320 k-points) on 16 vCPUs, summing to 31 s.", "BoltzTraP2, band interpolation and Boltzmann transport (12 atoms, 10 bands, 575 irreducible k-points): 43 s on 4 vCPUs (AMD EPYC).", "Together these used 14 vCPU-minutes."]}}